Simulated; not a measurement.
{"formula": "Ti3Cu3O", "space_group": "Fd-3m", "property": "core-level shift in X-ray photoemission", "of": {"line": "Cu 2p", "reference": "copper, in space group 225"}, "method": {"name": "r²SCAN without spin–orbit coupling, with a core electron lifted to the Fermi level on one atom in a supercell of 28 atoms, and the valence electrons relaxed (ΔSCF). Our own script subtracts the reference crystal's result", "program": "VASP 6.6.1", "known_error": "Our only tests on magnets were ten lines of Fe, Co, Ni, NiO, Co₃Sn₂S₂, CuBi₂O₄ and VN (to which r²SCAN gives moments), of which divalent Cu's lay 1.5 eV below the measured one, and the others from 0.7 below to 0.4 above, while in ionic oxides without moments most lines were about 1 eV too high."}, "notes": ["The sites of Cu are numbered as the structure lists them, and a value without a site is the mean over its atoms.", "A positive shift is a higher binding energy than the reference's. The initial-state part is from the level's depth in the ground state, and the screening part is positive where the hole is screened less well than in the reference. Satellites, vibrations and surfaces are left out.", "The level's depth is from the crystal's own cell, and the screening part from two runs of the supercell with the same settings, with the hole and without. There the hole's atom is a species of its own, and the others may have softer PAW files.", "The reference was calculated at its measured structure.", "The remaining notes are on the crystal's structure and ground state.", "r²SCAN binds monovalent Cu in oxides too weakly against divalent Cu and the metal, by about 0.1 eV for each Cu atom in our test against measurement. So it makes Cu₂O unstable against CuO and Cu, though the real one is stable."], "caution": "The crystal's structure or ground state is in some doubt; see the notes after the results.", "structure": {"origin_choice": 2, "cell": {"a": 11.167}, "sites": [["Ti", "48f", 0.4389, 0.125, 0.125], ["Cu", "16c", 0, 0, 0], ["Cu", "32e", 0.2087, 0.2087, 0.2087], ["O", "16d", 0.5, 0.5, 0.5]], "relaxed_in": "r²SCAN", "starting_structure": "a measured one from the Crystallography Open Database"}, "values": {"binding_energy_from_the_fermi_level_eV": 932.93, "binding_energy_shift_eV": 0.23, "initial_state_part_eV": 0.57, "screening_part_eV": -0.33, "binding_energy_from_the_fermi_level_by_site_eV": {"Cu1": 932.84, "Cu2": 932.98}, "binding_energy_shift_by_site_eV": {"Cu1": 0.14, "Cu2": 0.28}, "initial_state_part_by_site_eV": {"Cu1": 0.46, "Cu2": 0.62}, "screening_part_by_site_eV": {"Cu1": -0.32, "Cu2": -0.34}, "counted_from": "the Fermi level", "reference_counted_from": "the Fermi level"}, "ground_state": {"method": "r²SCAN", "program": "our DFT code", "energy_above_hull_meV_per_atom": 5, "magnetic_order": "ferromagnetic"}, "notes_on_the_results": {"notes": ["The spins were started in the crystal's ferromagnetic order. The reference, copper, is calculated with no moments allowed, so any shift includes what the moments themselves do.", "The remaining notes are on the crystal's structure and ground state.", "DFT often gives a metal weak moments that the real one lacks, so this one's may not be real."]}, "run_times": {"this_property": ["VASP, r²SCAN ground state with its core levels, 2 runs: 18 s (1 atom, 26×26×26 k-mesh) and 18 min (28 atoms, 7×7×7 k-mesh, spin-polarised) on 16 vCPUs.", "VASP, r²SCAN ΔSCF core-level binding energy from a ground state and a core-hole run, 3 runs (4×4×4 k-mesh): from 3.9 min (27 atoms) to 8.4 min (28 atoms, spin-polarised) on 16 vCPUs, summing to 20 min.", "Together these used 10 vCPU-hours.", "Its runs, timed or not, include those on its reference."]}}